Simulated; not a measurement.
{"formula": "BaAgSi2", "space_group": "Cmcm", "property": "Bader charges", "method": {"name": "r²SCAN, with Bader's analysis of the density", "program": "our DFT code", "known_error": "In our tests on over 100 crystals, our DFT code's and VASP's mean charges of an element differed by 0.01 e in the median, and by about 0.3 e at most, in perchlorates, where our DFT code's match a calculation with all the electrons."}, "notes": ["Sites are numbered by element in the order of the structure's list, and are given only where an element's atoms differ by 0.05 e or more.", "A Bader charge is not an oxidation state: in a salt it's usually smaller, and in an alloy it also counts how the atoms share the space.", "Our own script averages the atoms' charges, and gives any maximum of the density on a bond between two like atoms of a non-metal or metalloid to those atoms.", "Electrons between the atoms, as in an electride, count as an atom's unless the density has a maximum there."], "structure": {"cell": {"a": 4.79, "b": 17.507, "c": 4.451}, "sites": [["Ba", "4c", 0, 0.1047, 0.25], ["Ag", "4c", 0, 0.7463, 0.25], ["Si", "4c", 0, 0.3301, 0.25], ["Si", "4c", 0, 0.4657, 0.25]], "relaxed_in": "r²SCAN", "starting_structure": "a calculated one from the Alexandria database"}, "values": {"mean_charges_e": {"Ba": 1.23, "Ag": -0.28, "Si": -0.47}, "charges_of_unlike_sites_e": {"Si1": -0.31, "Si2": -0.63}, "mean_basin_volumes_Å3": {"Ba": 25.7, "Ag": 21.1, "Si": 23.2}}, "ground_state": {"method": "r²SCAN", "program": "our DFT code", "energy_above_hull_meV_per_atom": 69, "magnetic_order": "none"}, "run_times": {"this_property": ["Our DFT code, r²SCAN single point with Bader charges (8 atoms, 448 k-points): 28 s on 4 vCPUs (Intel Xeon)."]}}